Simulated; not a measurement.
{"formula": "CdAl2I8", "space_group": "C2/m", "property": "orbital make-up of the electronic states", "method": {"name": "r²SCAN+rVV10, with Löwdin's projections of the states", "program": "our DFT code", "known_error": "In our tests on 61 crystals, our DFT code and VASP agreed within 0.05 eV on a centre and 1 point on a share nine times in ten, but another choice of orbitals often changes a share by 10 to 60% of itself, and typically moves a centre by 0.1 eV, or by 0.3 for an early metal's d and 0.7 for a metal's p."}, "notes": ["Our DFT code projects the states on free atoms' orbitals, made orthogonal by Löwdin's method, and our own script averages over energy, so counts and shares are approximate.", "A shell's centre is the mean energy of the middle 80% of its filled states, over all its element's atoms, and its marks are the means around their 10% and 90% points. Its count includes its share of the bonds, so a formally empty shell has one too.", "In our tests against measurement (in arXiv:1505.05245 and arXiv:2007.11150), r²SCAN put the d states of Zn and Cd 1.6 to 3.2 eV too high.", "Energies are from the valence-band top, and states are counted down to −17 eV. A shell may have gaps between its marks, so its centre is a mean and needn't be a level. Weight in a distant band can pull a mark far out, and the centre too.", "The shares of the highest filled and the lowest empty state are means over any states that are degenerate with them. Those within 0.3 eV can differ, since a flatter band nearby can outweigh that state.", "These states are calculated without spin–orbit coupling, which would split I 5p.", "The remaining notes are on the crystal's structure and ground state.", "The crystal lies 8 meV per atom above another structure of this formula, one built by analogy with a form of CdAl₂Cl₈, in space group Pc.", "The gap of a halide in r²SCAN+rVV10 is typically 25 to 35% too narrow, by our tests.", "With spin–orbit coupling a gap in r²SCAN+rVV10 is usually too narrow, so it needn't be nearer the real one than the gap without."], "caution": "Some of these results are doubtful; see the notes after them.", "structure": {"cell": {"a": 14.67, "b": 8.687, "c": 6.908, "beta": 92.29}, "sites": [["Cd", "2a", 0, 0, 0], ["Al", "4i", 0.1755, 0, 0.6221], ["I", "4i", 0.1763, 0, 0.2522], ["I", "4i", 0.3388, 0, 0.7421], ["I", "8j", 0.0866, 0.2327, 0.7514]], "relaxed_in": "r²SCAN+rVV10", "starting_structure": "a calculated one from the Open Quantum Materials Database"}, "values": {"filled_shells": {"Cd 4d": {"electrons_per_atom": 10.0, "centre_eV": -7.98, "lower_mark_eV": -8.0, "upper_mark_eV": -7.9}, "Al 3p": {"electrons_per_atom": 1.8, "centre_eV": null, "lower_mark_eV": null, "upper_mark_eV": -1.8}, "I 5p": {"electrons_per_atom": 5.3, "centre_eV": -1.5, "lower_mark_eV": -3.6, "upper_mark_eV": -0.3}}, "shares_within_0.3_eV_of_the_valence_band_top_percent": {"I 5p": 98, "Al 3p": 1, "the rest": 1}, "shares_within_0.3_eV_of_the_conduction_band_bottom_percent": {"I 5p": 32, "Al 3p": 5, "the rest": 63}, "shares_of_the_highest_filled_state_percent": {"I 5p": 99}, "shares_of_the_lowest_empty_state_percent": {"I 5p": 34, "Al 3p": 1, "the rest": 65}}, "ground_state": {"method": "r²SCAN+rVV10", "program": "our DFT code", "energy_above_hull_meV_per_atom": 8, "magnetic_order": "none"}, "notes_on_the_results": {"notes": ["Part of Al 3p lies far down, among the s bands, which pull its lower mark down to −12.0 eV, and can pull its centre too, which comes out at −5.39 eV, so neither is given as a value.", "The rest of the states lies in shells that aren't named, such as most elements' outer s, or in no orbital, as between the atoms. At the conduction-band bottom it is so large that the named shells are a poor description. Most metals' empty p shells aren't projected on, so their neighbours' counts and shares take in part of that weight.", "The remaining notes are on the crystal's structure and ground state.", "The crystal's relaxation moved far from the starting structure."]}, "run_times": {"this_property": ["Our DFT code, r²SCAN+rVV10 single point with density of states (11 atoms, 4×4×4 k-mesh, 8×8×8 k-mesh for the density of states): 38 s on 16 vCPUs (AMD EPYC)."]}}